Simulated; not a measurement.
{"formula": "CaYMn2O6", "space_group": "Pmc2_1", "property": "relaxed structure and formation energy", "method": {"name": "r²SCAN+U (U = 1.7 eV on Mn)", "program": "dft", "known_error": "On oxides and halides with a U in our tests, it missed measured formation enthalpies by 0.03 eV per atom and volumes by 1% on average. Its competing phases and elements may have used any of our builds. Put on one zero, their energies agreed within 0.13 meV per atom in nine of ten, but about one magnetic run in fifty ended in another state."}, "notes": ["A learned potential took the relaxation's first steps, and DFT finished it. No distortion of lower symmetry was looked for, except any that an order of spins or orbitals brings, so the crystal may be unstable against one.", "The hull is built from a list of measured and predicted phases of these elements, in the same method. Most of those were relaxed by a learned potential and then loosely by DFT, which in a few left the potential's cell as it was.", "The energies of the metals with a U, and of O₂, F₂ and Cl₂, each have a shift that is fitted to measured formation enthalpies.", "The states at the Fermi level are averaged over about 0.1 eV.", "A label such as O1 counts that element's sites, in the structure's order.", "The formation energy is relative to fcc Ca, hcp Y (ferromagnetic in r²SCAN, unlike the real metal; the moments lower that metal by about 40 meV per Y atom), Mn's fitted energy and O₂'s fitted energy.", "r²SCAN+U can choose the wrong magnetic order, or give one to a crystal that really has none."], "caution": "Some of these results are doubtful; see the notes after them.", "structure": {"cell": {"a": 7.507, "b": 5.287, "c": 5.452}, "sites": [["Ca", "2a", 0, 0.2393, 0], ["Y", "2b", 0.5, 0.2626, 0.1098], ["Mn", "4c", 0.2469, 0.2469, 0.5511], ["O", "2a", 0, 0.3301, 0.5741], ["O", "2b", 0.5, 0.1592, 0.5253], ["O", "4c", 0.2154, 0.0517, 0.2497], ["O", "4c", 0.3035, 0.4579, 0.8424]], "relaxed_in": "r²SCAN+U (U = 1.7 eV on Mn)", "before_relaxation": {"source": "a guess, made by putting other elements into another crystal's structure, and relaxing or resizing it with learned potentials", "space_group": "Pmc2_1", "cell": {"a": 7.487, "b": 5.283, "c": 5.419}, "sites": [["Ca", "2a", 0, 0.2398, 0], ["Y", "2b", 0.5, 0.2612, 0.105], ["Mn", "4c", 0.2471, 0.2474, 0.5481], ["O", "2a", 0, 0.3258, 0.5683], ["O", "2b", 0.5, 0.1621, 0.5235], ["O", "4c", 0.2176, 0.0503, 0.2487], ["O", "4c", 0.3018, 0.4584, 0.8381]]}}, "values": {"formation_energy_eV_per_atom": -2.81, "energy_above_hull_meV_per_atom": 0, "band_gap_eV": 0.0, "states_at_fermi_level_per_eV_per_atom": 0.15, "unenhanced_sommerfeld_coefficient_mJ_per_K2_per_mol_of_atoms": 0.35, "density_g_per_cm3": 5.14, "volume_Å3_per_atom": 10.82, "magnetic_order": "ferromagnetic", "kind_of_order_is_decided_in_this_method": true, "net_moment_μB_per_formula_unit": 7.0, "dimensions_of_bonding": 3, "is_polar": true, "nearest_neighbours_Å": {"Mn–O": 1.91, "Y–O": 2.28, "Ca–O": 2.31}, "neighbours": {"Ca": "8 O at 2.31 to 2.70 Å [1 more O at 3.04 Å]", "Y": "8 O at 2.28 to 2.53 Å [1 more O at 3.09 Å]", "Mn": "6 O at 1.91 to 1.99 Å [MnO₆ octahedron, angles 86 to 94°]", "O1": "2 Mn at 1.91 Å (152° apart) and 2 Ca at 2.31 and 2.37 Å", "O2": "2 Mn at 1.96 Å (151° apart) and 2 Y at 2.28 and 2.33 Å", "O3": "2 Mn at 1.93 and 1.95 Å (153° apart), 2 Ca at 2.33 and 2.62 Å and 1 Y at 2.53 Å", "O4": "2 Mn at 1.98 and 1.99 Å (149° apart), 2 Y at 2.32 and 2.44 Å and 1 Ca at 2.70 Å"}, "shortest_distances_of_other_pairs_Å": {"Y–Mn": 3.07, "Ca–Mn": 3.07, "Y–Y": 3.71, "Mn–Mn": 3.71, "Ca–Ca": 3.72, "Ca–Y": 3.8}, "lowest_mixture_of_other_formulas": [{"formula": "CaY2Mn3O9", "space_group": "Pnma", "share_of_atoms": 0.5, "formation_energy_eV_per_atom": -2.889, "structure_is_by_analogy": true}, {"formula": "Ca2YMn3O9", "space_group": "Pnma", "share_of_atoms": 0.5, "formation_energy_eV_per_atom": -2.729, "structure_is_from": "the Materials Project"}], "energy_above_that_mixture_meV_per_atom": -1}, "notes_on_the_results": {"notes": ["Through its 8 O, Ca shares faces with 2 Mn, edges with 2 Ca, 2 Y and 4 Mn, and corners with 2 Ca, 4 Y and 2 Mn. Through its 8 O, Y shares faces with 2 Mn, edges with 2 Ca, 2 Y and 4 Mn, and corners with 4 Ca, 2 Y and 2 Mn. Through its 6 O, Mn shares faces with 1 Ca and 1 Y, edges with 2 Ca and 2 Y, and corners with 1 Ca, 1 Y and 6 Mn (Mn–O–Mn 149 to 153°).", "Another structure of this formula, one from the Materials Project in space group Pmn2_1, lies 1 meV per atom above the crystal, which counts as a tie, and has nearly the same volume.", "The relaxed crystal is itself among the listed phases, one built by analogy with a form of CaNdMn₂O₆.", "Occupations of the d shells' natural orbitals, out of 1 for each spin, with U = 1.7 eV on Mn: Mn, majority 0.99 × 3, 0.67, 0.61 and minority 0.24, 0.23, 0.11, 0.10, 0.09.", "The electrons with a U may settle in several states, and this is the lowest that a search found in this cell.", "Its electrons could fill whole bands, but these overlap the next by at least 1.52 eV.", "The crystal comes out as a metal with its U, which suits insulators: a U favours moments, and an order of charges or orbitals that would open a gap can be missed."]}, "run_times": {"relaxation_and_ground_state": ["The learned potential PET-OMat, first guess at the structure, which DFT may not use (20 atoms): 10 s on 4 vCPUs (AMD EPYC).", "r²SCAN+U single point, 18 runs (20 atoms, spin-polarised): from 16 s (24 k-points, light settings) to 40 s (96 k-points, light settings) on 4 vCPUs (AMD EPYC), summing to 8.5 min.", "r²SCAN+U single point, 29 runs (spin-polarised): from 14 s (20 atoms, 96 k-points, light settings) to 1.7 min (40 atoms, 200 k-points) on 16 vCPUs (AMD EPYC), summing to 17 min.", "r²SCAN+U search for the lowest filling of the orbitals, 3 runs (20 atoms, 18 k-points, spin-polarised, light settings): 20 to 48 s each on 4 vCPUs (AMD EPYC), summing to 92 s.", "r²SCAN+U relaxation, 6 runs (spin-polarised): from 37 s (20 atoms, 200 k-points, 5 steps) to 3.7 min (40 atoms, 100 k-points, 9 steps) on 16 vCPUs, summing to 8.8 min.", "r²SCAN+U single point with band energies, 2 runs (20 atoms, 400 k-points, spin-polarised): 39 s (bands at 14 k-points) and 69 s (bands at 205 k-points) on 16 vCPUs (AMD EPYC).", "Together these used 8.0 vCPU-hours."]}}